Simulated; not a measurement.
{"formula": "Rb3In2Bi3", "space_group": "Cmcm", "property": "orbital make-up of the electronic states", "method": {"name": "r²SCAN+rVV10, with Löwdin's projections of the states", "program": "our DFT code", "known_error": "In our tests on 61 crystals, our DFT code and VASP agreed within 0.05 eV on a centre and 1 point on a share nine times in ten, but another choice of orbitals often changes a share by 10 to 60% of itself, and typically moves a centre by 0.1 eV, or by 0.3 for an early metal's d and 0.7 for a metal's p."}, "notes": ["Our DFT code projects the states on free atoms' orbitals, made orthogonal by Löwdin's method, and our own script averages over energy, so counts and shares are approximate.", "A shell's centre is the mean energy of the middle 80% of its filled states, over all its element's atoms, and its marks are the means around their 10% and 90% points. Its count includes its share of the bonds, so a formally empty shell has one too.", "Energies are from the Fermi level, and states are counted down to −17 eV. A shell may have gaps between its marks, so its centre is a mean and needn't be a level. Weight in a distant band can pull a mark far out, and the centre too.", "Densities of states are of both spins, and are converged to about 5%, except beside narrow peaks and in dips. Those at the Fermi level are averaged over about 0.1 eV, so beside a steep edge they take in its tail.", "The empty d shell of Rb isn't projected on, though those of Ca, Sr and Ba are. So the other atoms' figures take in part of that weight, and can read up to about a fifth higher than they would beside one of those three.", "The rest of the states lies in shells that aren't named, such as most elements' outer s, or in no orbital, as between the atoms. Most metals' empty p shells aren't projected on, so their neighbours' counts and shares take in part of that weight.", "These states are calculated without spin–orbit coupling, which would split Bi 6p, In 5p and Rb 4p."], "caution": "The crystal's structure or ground state is in some doubt; see the notes after the results.", "values": {"filled_shells": {"Rb 4p": {"electrons_per_atom": 6.0, "centre_eV": -12.4, "lower_mark_eV": -12.6, "upper_mark_eV": -12.2}, "In 5s": {"electrons_per_atom": 1.3, "centre_eV": -5.46, "lower_mark_eV": -8.6, "upper_mark_eV": -4.1}, "In 5p": {"electrons_per_atom": 1.9, "centre_eV": null, "lower_mark_eV": null, "upper_mark_eV": -1.2}, "Bi 6s": {"electrons_per_atom": 1.7, "centre_eV": -10.6, "lower_mark_eV": -11.7, "upper_mark_eV": -7.9}, "Bi 6p": {"electrons_per_atom": 3.8, "centre_eV": -1.92, "lower_mark_eV": -4.8, "upper_mark_eV": -0.5}}, "states_at_the_fermi_level_per_eV_per_atom": 0.059, "mean_states_per_eV_per_atom_in_ranges_from_the_fermi_level": {"−1.5 to 0 eV": 0.49, "−0.3 to 0 eV": 0.26, "0 to 0.3 eV": null, "0 to 1.5 eV": 0.38}, "shares_at_the_fermi_level_percent": {"Bi 6p": 84, "In 5s": 5, "In 5p": 4, "Bi 6s": 1, "the rest": 6}, "states_at_the_fermi_level_per_eV_per_atom_of_its_element": {"In 5s": 0.011, "In 5p": 0.009, "Bi 6s": 0.002, "Bi 6p": 0.13}}, "structure": {"cell": {"a": 4.997, "b": 14.362, "c": 17.04}, "sites": [["Rb", "4c", 0, 0.1477, 0.25], ["Rb", "8f", 0, 0.4366, 0.1099], ["In", "8f", 0, 0.2602, 0.5952], ["Bi", "4c", 0, 0.8424, 0.25], ["Bi", "8f", 0, 0.1323, 0.0454]], "relaxed_in": "r²SCAN+rVV10", "starting_structure": "a calculated one from the Alexandria database"}, "ground_state": {"method": "r²SCAN+rVV10", "program": "our DFT code", "energy_above_hull_meV_per_atom": 14, "magnetic_order": "none"}, "notes_on_the_results": {"notes": ["Part of In 5p lies far down, among the s bands, which pull its lower mark down to −11.0 eV, and can pull its centre too, which comes out at −3.32 eV, so neither is given as a value.", "No value is given for the mean density of states from 0 to 0.3 eV, since the k-mesh may be too coarse for it.", "Within 1.5 eV of the Fermi level the density of states, per eV and atom and averaged over about 0.1 eV, is highest (0.87) at −1.35 eV.", "The remaining notes are on the crystal's structure and ground state.", "The ground state's bands, in r²SCAN+rVV10, touch or overlap only slightly, and that functional can close a real gap."]}, "run_times": {"this_property": ["Our DFT code, r²SCAN+rVV10 single point with density of states (16 atoms, 192 k-points, 784-point k-mesh for the density of states): 2.5 min on 16 vCPUs (Intel Xeon)."]}}